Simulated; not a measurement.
{"series": "A free film of a compound in the phase tetragonal (P4₂/nmc) with (101) faces, 6 layers of cations thick, at its crystal's own lattice, bare, doped with 1 × (1 Mg for the host's cation and 1 O vacancy) in the cell", "what_changes": "the compound", "about": "These values are gathered from the members' own records, and the series may have further members that aren't given here. A pair of members is compared in the methods that have both. The methods disagree on it if two put it in opposite orders, each by more than any stated margin, and it's otherwise too close to tell if one is within that margin. Signs are counted likewise. A percentage is null where the mean size is within the margin. Agreement between methods doesn't show that they're right.", "quantities": [{"quantity": "the segregation energy from the middle to the top layer, in eV for each atom of the first-named dopant", "methods_and_checks": ["Single points, in VASP unless another code is named, on r²SCAN+rVV10 structures that the learned potential PET-MAD searched, at 0 K with static nuclei. One-shot HSE06 is HSE06's energy and levels on r²SCAN+rVV10's orbitals, without self-consistency. Each member is in the lowest form that was found to keep its phase and its dopants' depth, and their sites in those needn't be alike. r²SCAN+rVV10's segregation energies, against 4 estimated from annealed surfaces (Y in ZrO2 and Al2O3, Ca in MgO and Mg in Al2O3): 143% off on average (our mark is 50%), and 3 are too large in size; 4 of 4 have the right sign. This missed our marks. Their trends across dopants, and the solution energies, are unchecked. A search with twice the effort, from another seed, found a lower form, by over 0.05 eV a cell, in 3 of 35 of the dopants' depths that keep their phase. The largest gain was 1.05 eV a cell, or 70% of their mean solution energy."], "members": [{"member": "HfO2", "note": "The film leaves its phase with the dopants in the top layer and in the middle, so no value here counts from that. The undoped film may have such a lower form too, whether or not its own record has found one, so this doesn't show that the dopants cause it."}, {"member": "ZrO2", "note": "Its record lists doubts. With the dopants in the middle, the bonds of a face's layer change by 0.38 Å, though the film passes our mark, so the values that count from it include that rearrangement.", "r²SCAN+rVV10": -1.096, "r²SCAN": -1.032, "PBEsol": -0.969, "LDA": -1.067, "one-shot HSE06": -1.045}, {"member": "Hf0.5Zr0.5O2", "note": "Its record lists doubts. With the dopants in the middle, the bonds of a face's layer change by 0.36 Å, though the film passes our mark, so the values that count from it include that rearrangement.", "r²SCAN+rVV10": -1.15, "r²SCAN": -1.078, "PBEsol": -1.035, "LDA": -1.151, "one-shot HSE06": -1.119}], "agreement": {"margin": 0.03, "all methods": {"on_each_member's_sign": {"agree": 2, "disagree": 0}, "on_each_pair's_order": {"agree": 1, "disagree": 0}}, "r²SCAN against r²SCAN+rVV10": {"on_each_member's_sign": {"agree": 2, "disagree": 0}, "on_each_pair's_order": {"agree": 1, "disagree": 0}, "mean_difference": 0.068, "mean_absolute_difference_as_percent_of_the_mean_size": 6.1, "mean_absolute_difference_in_changes_between_members_as_percent_of_their_mean_size": 14.8}, "PBEsol against r²SCAN+rVV10": {"on_each_member's_sign": {"agree": 2, "disagree": 0}, "on_each_pair's_order": {"agree": 1, "disagree": 0}, "mean_difference": 0.121, "mean_absolute_difference_as_percent_of_the_mean_size": 10.8, "mean_absolute_difference_in_changes_between_members_as_percent_of_their_mean_size": 22.2}, "LDA against r²SCAN+rVV10": {"on_each_member's_sign": {"agree": 2, "disagree": 0}, "on_each_pair's_order": {"agree": 1, "disagree": 0}, "mean_difference": 0.014, "mean_absolute_difference_as_percent_of_the_mean_size": 1.3, "mean_absolute_difference_in_changes_between_members_as_percent_of_their_mean_size": 55.6}, "one-shot HSE06 against r²SCAN+rVV10": {"on_each_member's_sign": {"agree": 2, "disagree": 0}, "on_each_pair's_order": {"agree": 1, "disagree": 0}, "mean_difference": 0.041, "mean_absolute_difference_as_percent_of_the_mean_size": 3.7, "mean_absolute_difference_in_changes_between_members_as_percent_of_their_mean_size": 37.0}}}, {"quantity": "the segregation energy from the middle to the second layer, in eV for each atom of the first-named dopant", "methods_and_checks": ["Single points, in VASP unless another code is named, on r²SCAN+rVV10 structures that the learned potential PET-MAD searched, at 0 K with static nuclei. One-shot HSE06 is HSE06's energy and levels on r²SCAN+rVV10's orbitals, without self-consistency. Each member is in the lowest form that was found to keep its phase and its dopants' depth, and their sites in those needn't be alike. r²SCAN+rVV10's segregation energies, against 4 estimated from annealed surfaces (Y in ZrO2 and Al2O3, Ca in MgO and Mg in Al2O3): 143% off on average (our mark is 50%), and 3 are too large in size; 4 of 4 have the right sign. This missed our marks. Their trends across dopants, and the solution energies, are unchecked. A search with twice the effort, from another seed, found a lower form, by over 0.05 eV a cell, in 3 of 35 of the dopants' depths that keep their phase. The largest gain was 1.05 eV a cell, or 70% of their mean solution energy."], "members": [{"member": "HfO2", "note": "The film leaves its phase with the dopants in the top layer and in the middle, so no value here counts from that. The undoped film may have such a lower form too, whether or not its own record has found one, so this doesn't show that the dopants cause it."}, {"member": "ZrO2", "note": "Its record lists doubts. With the dopants in the middle, the bonds of a face's layer change by 0.38 Å, though the film passes our mark, so the values that count from it include that rearrangement.", "r²SCAN+rVV10": -1.034, "r²SCAN": -1.013, "PBEsol": -0.977, "LDA": -1.038, "one-shot HSE06": -1.027}, {"member": "Hf0.5Zr0.5O2", "note": "Its record lists doubts. With the dopants in the middle, the bonds of a face's layer change by 0.36 Å, though the film passes our mark, so the values that count from it include that rearrangement.", "r²SCAN+rVV10": -1.104, "r²SCAN": -1.087, "PBEsol": -1.05, "LDA": -1.134, "one-shot HSE06": -1.126}], "agreement": {"margin": 0.03, "all methods": {"on_each_member's_sign": {"agree": 2, "disagree": 0}, "on_each_pair's_order": {"agree": 1, "disagree": 0}}, "r²SCAN against r²SCAN+rVV10": {"on_each_member's_sign": {"agree": 2, "disagree": 0}, "on_each_pair's_order": {"agree": 1, "disagree": 0}, "mean_difference": 0.019, "mean_absolute_difference_as_percent_of_the_mean_size": 1.8, "mean_absolute_difference_in_changes_between_members_as_percent_of_their_mean_size": 5.7}, "PBEsol against r²SCAN+rVV10": {"on_each_member's_sign": {"agree": 2, "disagree": 0}, "on_each_pair's_order": {"agree": 1, "disagree": 0}, "mean_difference": 0.0555, "mean_absolute_difference_as_percent_of_the_mean_size": 5.2, "mean_absolute_difference_in_changes_between_members_as_percent_of_their_mean_size": 4.3}, "LDA against r²SCAN+rVV10": {"on_each_member's_sign": {"agree": 2, "disagree": 0}, "on_each_pair's_order": {"agree": 1, "disagree": 0}, "mean_difference": -0.017, "mean_absolute_difference_as_percent_of_the_mean_size": 1.6, "mean_absolute_difference_in_changes_between_members_as_percent_of_their_mean_size": 37.1}, "one-shot HSE06 against r²SCAN+rVV10": {"on_each_member's_sign": {"agree": 2, "disagree": 0}, "on_each_pair's_order": {"agree": 1, "disagree": 0}, "mean_difference": -0.0075, "mean_absolute_difference_as_percent_of_the_mean_size": 1.4, "mean_absolute_difference_in_changes_between_members_as_percent_of_their_mean_size": 41.4}}}, {"quantity": "the segregation energy from the second to the top layer, in eV for each atom of the first-named dopant", "methods_and_checks": ["Single points, in VASP unless another code is named, on r²SCAN+rVV10 structures that the learned potential PET-MAD searched, at 0 K with static nuclei. One-shot HSE06 is HSE06's energy and levels on r²SCAN+rVV10's orbitals, without self-consistency. Each member is in the lowest form that was found to keep its phase and its dopants' depth, and their sites in those needn't be alike. r²SCAN+rVV10's segregation energies, against 4 estimated from annealed surfaces (Y in ZrO2 and Al2O3, Ca in MgO and Mg in Al2O3): 143% off on average (our mark is 50%), and 3 are too large in size; 4 of 4 have the right sign. This missed our marks. Their trends across dopants, and the solution energies, are unchecked. A search with twice the effort, from another seed, found a lower form, by over 0.05 eV a cell, in 3 of 35 of the dopants' depths that keep their phase. The largest gain was 1.05 eV a cell, or 70% of their mean solution energy."], "members": [{"member": "HfO2", "note": "The film leaves its phase with the dopants in the top layer and in the middle, so no value here counts from that. The undoped film may have such a lower form too, whether or not its own record has found one, so this doesn't show that the dopants cause it."}, {"member": "ZrO2", "note": "Its record lists doubts. With the dopants in the middle, the bonds of a face's layer change by 0.38 Å, though the film passes our mark, so the values that count from it include that rearrangement.", "r²SCAN+rVV10": -0.063, "r²SCAN": -0.02, "PBEsol": 0.007, "LDA": -0.028, "one-shot HSE06": -0.019}, {"member": "Hf0.5Zr0.5O2", "note": "Its record lists doubts. With the dopants in the middle, the bonds of a face's layer change by 0.36 Å, though the film passes our mark, so the values that count from it include that rearrangement.", "r²SCAN+rVV10": -0.046, "r²SCAN": 0.01, "PBEsol": 0.015, "LDA": -0.016, "one-shot HSE06": 0.007}], "agreement": {"margin": 0.03, "all methods": {"on_each_member's_sign": {"agree": 0, "disagree": 0, "too_close_to_tell": 2}, "on_each_pair's_order": {"agree": 0, "disagree": 0, "too_close_to_tell": 1}}, "r²SCAN against r²SCAN+rVV10": {"on_each_member's_sign": {"agree": 0, "disagree": 0, "too_close_to_tell": 2}, "on_each_pair's_order": {"agree": 0, "disagree": 0, "too_close_to_tell": 1}, "mean_difference": 0.0495, "mean_absolute_difference_as_percent_of_the_mean_size": 90.8, "mean_absolute_difference_in_changes_between_members_as_percent_of_their_mean_size": null}, "PBEsol against r²SCAN+rVV10": {"on_each_member's_sign": {"agree": 0, "disagree": 0, "too_close_to_tell": 2}, "on_each_pair's_order": {"agree": 0, "disagree": 0, "too_close_to_tell": 1}, "mean_difference": 0.0655, "mean_absolute_difference_as_percent_of_the_mean_size": 120.2, "mean_absolute_difference_in_changes_between_members_as_percent_of_their_mean_size": null}, "LDA against r²SCAN+rVV10": {"on_each_member's_sign": {"agree": 0, "disagree": 0, "too_close_to_tell": 2}, "on_each_pair's_order": {"agree": 0, "disagree": 0, "too_close_to_tell": 1}, "mean_difference": 0.0325, "mean_absolute_difference_as_percent_of_the_mean_size": 59.6, "mean_absolute_difference_in_changes_between_members_as_percent_of_their_mean_size": null}, "one-shot HSE06 against r²SCAN+rVV10": {"on_each_member's_sign": {"agree": 0, "disagree": 0, "too_close_to_tell": 2}, "on_each_pair's_order": {"agree": 0, "disagree": 0, "too_close_to_tell": 1}, "mean_difference": 0.0485, "mean_absolute_difference_as_percent_of_the_mean_size": 89.0, "mean_absolute_difference_in_changes_between_members_as_percent_of_their_mean_size": null}}}, {"quantity": "the solution energy in the middle, against the dopants' and the host's own compounds, in eV for each atom of the first-named dopant", "methods_and_checks": ["Single points, in VASP unless another code is named, on r²SCAN+rVV10 structures that the learned potential PET-MAD searched, at 0 K with static nuclei. One-shot HSE06 is HSE06's energy and levels on r²SCAN+rVV10's orbitals, without self-consistency. Each member is in the lowest form that was found to keep its phase and its dopants' depth, and their sites in those needn't be alike. r²SCAN+rVV10's segregation energies, against 4 estimated from annealed surfaces (Y in ZrO2 and Al2O3, Ca in MgO and Mg in Al2O3): 143% off on average (our mark is 50%), and 3 are too large in size; 4 of 4 have the right sign. This missed our marks. Their trends across dopants, and the solution energies, are unchecked. A search with twice the effort, from another seed, found a lower form, by over 0.05 eV a cell, in 3 of 35 of the dopants' depths that keep their phase. The largest gain was 1.05 eV a cell, or 70% of their mean solution energy."], "members": [{"member": "HfO2", "note": "The film leaves its phase with the dopants in the top layer and in the middle, so no value here counts from that. The undoped film may have such a lower form too, whether or not its own record has found one, so this doesn't show that the dopants cause it."}, {"member": "ZrO2", "note": "Its record lists doubts. With the dopants in the middle, the bonds of a face's layer change by 0.38 Å, though the film passes our mark, so the values that count from it include that rearrangement.", "r²SCAN+rVV10": 1.399, "r²SCAN": 1.221, "PBEsol": 1.118, "LDA": 1.42, "one-shot HSE06": 1.07}, {"member": "Hf0.5Zr0.5O2", "note": "Its record lists doubts. With the dopants in the middle, the bonds of a face's layer change by 0.36 Å, though the film passes our mark, so the values that count from it include that rearrangement.", "r²SCAN+rVV10": 1.276, "r²SCAN": 1.097, "PBEsol": 1.049, "LDA": 1.344, "one-shot HSE06": 1.008}], "agreement": {"margin": 0.03, "all methods": {"on_each_member's_sign": {"agree": 2, "disagree": 0}, "on_each_pair's_order": {"agree": 1, "disagree": 0}}, "r²SCAN against r²SCAN+rVV10": {"on_each_member's_sign": {"agree": 2, "disagree": 0}, "on_each_pair's_order": {"agree": 1, "disagree": 0}, "mean_difference": -0.178, "mean_absolute_difference_as_percent_of_the_mean_size": 13.3, "mean_absolute_difference_in_changes_between_members_as_percent_of_their_mean_size": 0.8}, "PBEsol against r²SCAN+rVV10": {"on_each_member's_sign": {"agree": 2, "disagree": 0}, "on_each_pair's_order": {"agree": 1, "disagree": 0}, "mean_difference": -0.254, "mean_absolute_difference_as_percent_of_the_mean_size": 19.0, "mean_absolute_difference_in_changes_between_members_as_percent_of_their_mean_size": 43.9}, "LDA against r²SCAN+rVV10": {"on_each_member's_sign": {"agree": 2, "disagree": 0}, "on_each_pair's_order": {"agree": 1, "disagree": 0}, "mean_difference": 0.0445, "mean_absolute_difference_as_percent_of_the_mean_size": 3.3, "mean_absolute_difference_in_changes_between_members_as_percent_of_their_mean_size": 38.2}, "one-shot HSE06 against r²SCAN+rVV10": {"on_each_member's_sign": {"agree": 2, "disagree": 0}, "on_each_pair's_order": {"agree": 1, "disagree": 0}, "mean_difference": -0.298, "mean_absolute_difference_as_percent_of_the_mean_size": 22.3, "mean_absolute_difference_in_changes_between_members_as_percent_of_their_mean_size": 49.6}}}, {"quantity": "the solution energy in the top layer, against the dopants' and the host's own compounds, in eV for each atom of the first-named dopant", "methods_and_checks": ["Single points, in VASP unless another code is named, on r²SCAN+rVV10 structures that the learned potential PET-MAD searched, at 0 K with static nuclei. One-shot HSE06 is HSE06's energy and levels on r²SCAN+rVV10's orbitals, without self-consistency. Each member is in the lowest form that was found to keep its phase and its dopants' depth, and their sites in those needn't be alike. r²SCAN+rVV10's segregation energies, against 4 estimated from annealed surfaces (Y in ZrO2 and Al2O3, Ca in MgO and Mg in Al2O3): 143% off on average (our mark is 50%), and 3 are too large in size; 4 of 4 have the right sign. This missed our marks. Their trends across dopants, and the solution energies, are unchecked. A search with twice the effort, from another seed, found a lower form, by over 0.05 eV a cell, in 3 of 35 of the dopants' depths that keep their phase. The largest gain was 1.05 eV a cell, or 70% of their mean solution energy."], "members": [{"member": "HfO2", "note": "The film leaves its phase with the dopants in the top layer and in the middle, so no value here counts from that. The undoped film may have such a lower form too, whether or not its own record has found one, so this doesn't show that the dopants cause it."}, {"member": "ZrO2", "note": "Its record lists doubts. With the dopants in the middle, the bonds of a face's layer change by 0.38 Å, though the film passes our mark, so the values that count from it include that rearrangement.", "r²SCAN+rVV10": 0.303, "r²SCAN": 0.188, "PBEsol": 0.149, "LDA": 0.353, "one-shot HSE06": 0.024}, {"member": "Hf0.5Zr0.5O2", "note": "Its record lists doubts. With the dopants in the middle, the bonds of a face's layer change by 0.36 Å, though the film passes our mark, so the values that count from it include that rearrangement.", "r²SCAN+rVV10": 0.126, "r²SCAN": 0.019, "PBEsol": 0.013, "LDA": 0.193, "one-shot HSE06": -0.111}], "agreement": {"margin": 0.03, "all methods": {"on_each_member's_sign": {"agree": 0, "disagree": 1, "too_close_to_tell": 1}, "on_each_pair's_order": {"agree": 1, "disagree": 0}}, "r²SCAN against r²SCAN+rVV10": {"on_each_member's_sign": {"agree": 1, "disagree": 0, "too_close_to_tell": 1}, "on_each_pair's_order": {"agree": 1, "disagree": 0}, "mean_difference": -0.111, "mean_absolute_difference_as_percent_of_the_mean_size": 51.7, "mean_absolute_difference_in_changes_between_members_as_percent_of_their_mean_size": 4.5}, "PBEsol against r²SCAN+rVV10": {"on_each_member's_sign": {"agree": 1, "disagree": 0, "too_close_to_tell": 1}, "on_each_pair's_order": {"agree": 1, "disagree": 0}, "mean_difference": -0.134, "mean_absolute_difference_as_percent_of_the_mean_size": 62.2, "mean_absolute_difference_in_changes_between_members_as_percent_of_their_mean_size": 23.2}, "LDA against r²SCAN+rVV10": {"on_each_member's_sign": {"agree": 2, "disagree": 0}, "on_each_pair's_order": {"agree": 1, "disagree": 0}, "mean_difference": 0.0585, "mean_absolute_difference_as_percent_of_the_mean_size": 27.3, "mean_absolute_difference_in_changes_between_members_as_percent_of_their_mean_size": 9.6}, "one-shot HSE06 against r²SCAN+rVV10": {"on_each_member's_sign": {"agree": 0, "disagree": 1, "too_close_to_tell": 1}, "on_each_pair's_order": {"agree": 1, "disagree": 0}, "mean_difference": -0.258, "mean_absolute_difference_as_percent_of_the_mean_size": 120.3, "mean_absolute_difference_in_changes_between_members_as_percent_of_their_mean_size": 23.7}}}, {"quantity": "the change in the top's vacuum level over the bottom's, with the dopants in the top layer, in eV", "methods_and_checks": ["Single points, in VASP unless another code is named, on r²SCAN+rVV10 structures that the learned potential PET-MAD searched, at 0 K with static nuclei. One-shot HSE06 is HSE06's energy and levels on r²SCAN+rVV10's orbitals, without self-consistency. Each member is in the lowest form that was found to keep its phase and its dopants' depth, and their sites in those needn't be alike. It hasn't been checked against measurements. A search with twice the effort, from another seed, found a lower form, by over 0.05 eV a cell, in 3 of 35 of the dopants' depths that keep their phase. The largest gain was 1.05 eV a cell, or 70% of their mean solution energy. A doped film often has several nearly tied forms, and which is lowest can change the vacuum's step by 1 eV, or as much as its whole size."], "members": [{"member": "HfO2", "note": "The film leaves its phase with the dopants in the top layer and in the middle, so no value here counts from that. The undoped film may have such a lower form too, whether or not its own record has found one, so this doesn't show that the dopants cause it."}, {"member": "ZrO2", "note": "Its record lists doubts. With the dopants in the middle, the bonds of a face's layer change by 0.38 Å, though the film passes our mark, so the values that count from it include that rearrangement.", "r²SCAN+rVV10": -0.22, "r²SCAN": -0.21, "PBEsol": -0.24, "LDA": -0.24}, {"member": "Hf0.5Zr0.5O2", "note": "Its record lists doubts. With the dopants in the middle, the bonds of a face's layer change by 0.36 Å, though the film passes our mark, so the values that count from it include that rearrangement.", "r²SCAN+rVV10": -0.2, "r²SCAN": -0.19, "PBEsol": -0.22, "LDA": -0.23}], "agreement": {"margin": 0.05, "all methods": {"on_each_member's_sign": {"agree": 2, "disagree": 0}, "on_each_pair's_order": {"agree": 0, "disagree": 0, "too_close_to_tell": 1}}, "r²SCAN against r²SCAN+rVV10": {"on_each_member's_sign": {"agree": 2, "disagree": 0}, "on_each_pair's_order": {"agree": 0, "disagree": 0, "too_close_to_tell": 1}, "mean_difference": 0.01, "mean_absolute_difference_as_percent_of_the_mean_size": 4.8, "mean_absolute_difference_in_changes_between_members_as_percent_of_their_mean_size": null}, "PBEsol against r²SCAN+rVV10": {"on_each_member's_sign": {"agree": 2, "disagree": 0}, "on_each_pair's_order": {"agree": 0, "disagree": 0, "too_close_to_tell": 1}, "mean_difference": -0.02, "mean_absolute_difference_as_percent_of_the_mean_size": 9.5, "mean_absolute_difference_in_changes_between_members_as_percent_of_their_mean_size": null}, "LDA against r²SCAN+rVV10": {"on_each_member's_sign": {"agree": 2, "disagree": 0}, "on_each_pair's_order": {"agree": 0, "disagree": 0, "too_close_to_tell": 1}, "mean_difference": -0.025, "mean_absolute_difference_as_percent_of_the_mean_size": 11.9, "mean_absolute_difference_in_changes_between_members_as_percent_of_their_mean_size": null}}}]}